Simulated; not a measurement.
{"formula": "FeP3O9", "space_group": "P-1", "property": "relaxed structure and formation energy", "method": {"name": "r²SCAN+U (U = 2.5 eV on Fe)", "program": "dft", "known_error": "On oxides and halides with a U in our tests, it missed measured formation enthalpies by 0.03 eV per atom and volumes by 1% on average. Its competing phases and elements may have used any of our builds. Put on one zero, their energies agreed within 0.13 meV per atom in nine of ten, but about one magnetic run in fifty ended in another state."}, "notes": ["The hull is built from a list of measured and predicted phases of these elements, in the same method. Most of those were relaxed by a learned potential and then loosely by DFT, which in a few left the potential's cell as it was.", "The energies of the metals with a U, and of O₂, F₂ and Cl₂, each have a shift that is fitted to measured formation enthalpies.", "A label such as P1 counts that element's sites, in the structure's order.", "The formation energy is relative to Fe's fitted energy, black P (measured enthalpies usually start from red P or else from white P, which lies higher) and O₂'s fitted energy.", "Its gap is called direct or indirect in the zone of the magnetic cell, which is twice as large as the crystal's primitive cell and folds its bands.", "In our tests on oxides, the gap in r²SCAN with a U missed measured ones by 0.5 eV on average, and was about as often too wide as too narrow.", "r²SCAN+U can choose the wrong magnetic order, or give one to a crystal that really has none."], "caution": "Some of these results are doubtful; see the notes after them.", "values": {"formation_energy_eV_per_atom": -2.243, "energy_above_hull_meV_per_atom": 59, "band_gap_eV": 2.28, "gap_is_direct": false, "least_direct_gap_eV": 2.32, "density_g_per_cm3": 3.07, "volume_Å3_per_atom": 12.17, "magnetic_order": "antiferromagnetic", "kind_of_order_is_decided_in_this_method": true, "net_moment_μB_per_formula_unit": 0.0, "dimensions_of_bonding": 3, "is_polar": false, "nearest_neighbours_Å": {"P–O": 1.45, "Fe–O": 1.92}, "neighbours": {"Fe": "6 O at 1.92 to 2.18 Å [FeO₆ octahedron, uneven bonds, angles 77 to 104°]", "P1, P2 and P3": "4 O at 1.45 to 1.63 Å", "O1": "1 P at 1.53 Å and 2 Fe at 2.15 and 2.18 Å", "O2, O5, O6 and O7": "1 P at 1.48 to 1.51 Å and 1 Fe at 1.92 to 2.01 Å (P–O–Fe 133 to 159°)", "O3, O4 and O9": "2 P at 1.56 to 1.63 Å (129 to 137° apart)", "O8": "1 P at 1.45 Å"}, "shortest_distances_of_other_pairs_Å": {"Fe–Fe": 3.39}, "lowest_mixture_of_other_formulas": [{"formula": "Fe4(P2O7)3", "space_group": "P2_1/c", "share_of_atoms": 0.596, "formation_energy_eV_per_atom": -2.243, "structure_is_from": "the Materials Project"}, {"formula": "P2O5", "space_group": "Pnma", "share_of_atoms": 0.404, "formation_energy_eV_per_atom": -2.224, "structure_is_from": "the Materials Project"}], "energy_above_that_mixture_meV_per_atom": -8}, "measured": ["Measured on Fe(PO3)3 (amorphous): density 2.8 g/cm³ (melt-quenched glass).", "Measured on FeP3O9 (Cc): volume 12.08 Å³/atom (diffraction)."], "structure": {"cell": {"a": 6.937, "b": 7.293, "c": 6.508, "alpha": 86.78, "beta": 90.64, "gamma": 74.24}, "sites": [["Fe", "2i", 0.0992, 0.1376, 0.1472], ["P", "2i", 0.0175, 0.2277, 0.6478], ["P", "2i", 0.2416, 0.4526, 0.8706], ["P", "2i", 0.4029, 0.7596, 0.3349], ["O", "2i", 0.0628, 0.0806, 0.8306], ["O", "2i", 0.088, 0.1533, 0.4463], ["O", "2i", 0.1114, 0.3965, 0.6907], ["O", "2i", 0.2131, 0.6693, 0.3643], ["O", "2i", 0.1638, 0.6622, 0.8904], ["O", "2i", 0.2373, 0.325, 0.058], ["O", "2i", 0.3344, 0.9258, 0.1767], ["O", "2i", 0.4965, 0.7767, 0.5308], ["O", "2i", 0.4593, 0.4132, 0.7898]], "relaxed_in": "r²SCAN+U (U = 2.5 eV on Fe)", "before_relaxation": {"source": "a calculated one from the Materials Project", "space_group": "P-1", "cell": {"a": 6.943, "b": 7.219, "c": 7.324, "alpha": 83.8, "beta": 84.5, "gamma": 76.48}, "sites": [["Fe", "2i", 0.0716, 0.1509, 0.1834], ["P", "2i", 0.0545, 0.2232, 0.6337], ["P", "2i", 0.2553, 0.4424, 0.8516], ["P", "2i", 0.3621, 0.7691, 0.3011], ["O", "2i", 0.0953, 0.0471, 0.7705], ["O", "2i", 0.1058, 0.1925, 0.4328], ["O", "2i", 0.168, 0.378, 0.6781], ["O", "2i", 0.172, 0.6652, 0.337], ["O", "2i", 0.1811, 0.6554, 0.8529], ["O", "2i", 0.2097, 0.3206, 0.0237], ["O", "2i", 0.2987, 0.9357, 0.1543], ["O", "2i", 0.4376, 0.8004, 0.4725], ["O", "2i", 0.4879, 0.4018, 0.8062]]}}, "notes_on_the_results": {"notes": ["DFT reaches this structure both by itself and after a learned potential has taken the relaxation's first steps. No distortion of lower symmetry was looked for, except any that an order of spins or orbitals brings, so the crystal may be unstable against one.", "The crystal's relaxation moved far from the starting structure.", "Through its 6 O, Fe shares an edge with 1 Fe, and corners with 6 P. Through its 4 O, P1 shares corners with 3 Fe and 2 P (P–O–P 129 to 137°). Through its 4 O, P2 shares corners with 2 Fe and 2 P (P–O–P 132 to 137°). Through its 4 O, P3 shares corners with 1 Fe and 2 P (P–O–P 129 to 132°).", "The crystal lies 59 meV per atom above another structure of this formula, a measured one (COD 1520966) in space group Cc. That structure has a formation energy of −2.302 eV per atom and 12.3 Å³ per atom, and is listed with 78 atoms in its primitive cell. On its own mesh of k-points, that structure's gap is 3.1 eV in r²SCAN+U (a full calculation may find another magnetic order, and a gap that differs by about 1 eV).", "Occupations of the d shells' natural orbitals, out of 1 for each spin, with U = 2.5 eV on Fe: Fe, majority 1.00, 0.99 × 4 and minority 0.23, 0.18, 0.11, 0.10, 0.08."]}, "run_times": {"relaxation_and_ground_state": ["The learned potential PET-OMat, first guess at the structure, which DFT may not use (26 atoms): 11 s on 4 vCPUs (AMD EPYC).", "r²SCAN+U single point, 35 runs (spin-polarised): from 8 s (26 atoms, 36 k-points, light settings) to 54 s (52 atoms, 72 k-points) on 16 vCPUs, summing to 12 min.", "r²SCAN+U single point (26 atoms, 36 k-points, light settings): 24 s on 4 vCPUs (Intel Xeon).", "r²SCAN+U relaxation, 4 runs (26 atoms, spin-polarised): from 9 s (3×3×3 k-mesh, 2 steps) to 31 s (3×3×3 k-mesh, 10 steps) on 16 vCPUs, summing to 89 s.", "r²SCAN+U single point with band energies, 2 runs (52 atoms, 72 k-points, spin-polarised): 98 s (bands at 39 k-points) and 4.2 min (bands at 77 k-points) on 16 vCPUs (Intel Xeon).", "Together these used 5.1 vCPU-hours."]}}